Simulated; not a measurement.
{"formula": "Ta4AuZnC2", "space_group": "P-6m2", "property": "Bader charges", "method": {"name": "r²SCAN, with Bader's analysis of the density", "program": "our DFT code", "known_error": "In our tests on over 100 crystals, our DFT code's and VASP's mean charges of an element differed by 0.01 e in the median, and by about 0.3 e at most, in perchlorates, where our DFT code's match a calculation with all the electrons."}, "notes": ["Sites are numbered by element in the order of the structure's list, and are given only where an element's atoms differ by 0.05 e or more.", "A Bader charge is not an oxidation state: in a salt it's usually smaller, and in an alloy it also counts how the atoms share the space.", "Our own script averages the atoms' charges, and gives any maximum of the density on a bond between two like atoms of a non-metal or metalloid to those atoms.", "Electrons between the atoms, as in an electride, count as an atom's unless the density has a maximum there.", "The values leave out spin–orbit coupling."], "values": {"mean_charges_e": {"Ta": 1.46, "Au": -1.11, "Zn": -0.61, "C": -2.07}, "charges_of_unlike_sites_e": {"Ta1": 1.33, "Ta2": 1.6}, "mean_basin_volumes_Å3": {"Ta": 13.5, "Au": 21.9, "Zn": 17.8, "C": 11.1}}, "structure": {"cell": {"a": 3.124, "c": 13.7}, "sites": [["Ta", "2g", 0, 0, 0.3406], ["Ta", "2h", "1/3", "2/3", 0.1644], ["Au", "1a", 0, 0, 0], ["Zn", "1d", "1/3", "2/3", 0.5], ["C", "2i", "2/3", "1/3", 0.2527]], "relaxed_in": "r²SCAN", "starting_structure": "a calculated one from the Open Quantum Materials Database"}, "ground_state": {"method": "r²SCAN", "program": "our DFT code", "energy_above_hull_meV_per_atom": 114, "magnetic_order": "none"}, "run_times": {"this_property": ["Our DFT code, r²SCAN single point with Bader charges (8 atoms, 1,024 k-points): 43 s on 4 vCPUs (Intel Xeon)."]}}